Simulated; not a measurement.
{"formula": "Bi10Mo3O24", "space_group": "C2", "property": "Raman spectrum", "method": {"name": "harmonic modes at Γ, from force constants, Born charges and Raman tensors by perturbation theory in r²SCAN, with Placzek's formula for a powder's areas at 532 nm and 300 K, off resonance", "program": "The DFT code, with our own scripts for the modes, their symmetries and their areas", "known_error": "In our tests on 40 insulators, half of 110 measured Raman lines were met within 1.4%, and nine in ten within 7%; the line of largest area was the one that is measured strongest in 8 of 10 crystals (whose spectra we took from memory), and no efficiency was set against a measured one."}, "notes": ["Strongest means of largest area. Widths aren't calculated, and a narrow line may stand taller.", "Only a few kinds of bond are examined in naming a mode's motion, so it may also stretch others.", "Polar modes are given at their transverse frequencies, with only the Raman area that is scattered within about 15 cm⁻¹ of those. Their longitudinal and oblique waves scatter at other frequencies, and are left out of the lines, the total and the shares.", "The vibrations are calculated without spin–orbit coupling, which can shift them with such heavy atoms.", "Stability away from Γ wasn't calculated.", "The remaining notes are on the crystal's structure and ground state.", "With spin–orbit coupling a gap in r²SCAN is usually too narrow, so it needn't be nearer the real one than the gap without."], "caution": "The crystal's structure or ground state is in some doubt; see the notes after the results.", "values": {"lines_allowed_by_symmetry": 108, "strongest_line_cm-1": 877, "strongest_line_percent_of_area": 20, "strongest_line_efficiency_1e-9_per_cm_per_sr": 650, "total_efficiency_1e-9_per_cm_per_sr": 3200, "lines": [{"frequency_cm-1": 41, "symmetry": "B", "area_percent_of_strongest": null, "kinetic_energy_and_motion": "Bi 91%"}, {"frequency_cm-1": 44, "symmetry": "A", "area_percent_of_strongest": null, "kinetic_energy_and_motion": "Bi 55%, O 28%, Mo 17%"}, {"frequency_cm-1": 47, "symmetry": "B", "area_percent_of_strongest": null, "kinetic_energy_and_motion": "Bi 69%, O 19%"}, {"frequency_cm-1": 51, "symmetry": "A", "area_percent_of_strongest": 6, "kinetic_energy_and_motion": "Bi 83%"}, {"frequency_cm-1": 52, "symmetry": "B", "area_percent_of_strongest": 5, "kinetic_energy_and_motion": "Bi 69%, O 22%"}, {"frequency_cm-1": 54, "symmetry": "A", "area_percent_of_strongest": 9, "kinetic_energy_and_motion": "O 42%, Bi 38%, Mo 20%"}, {"frequency_cm-1": 59, "symmetry": "A", "area_percent_of_strongest": "<1", "kinetic_energy_and_motion": "Bi 88%"}, {"frequency_cm-1": 60, "symmetry": "B", "area_percent_of_strongest": 1, "kinetic_energy_and_motion": "Bi 74%, O 23%"}, {"frequency_cm-1": 62, "symmetry": "B", "area_percent_of_strongest": 2, "kinetic_energy_and_motion": "O 41%, Bi 32%, Mo 27%"}, {"frequency_cm-1": 66, "symmetry": "B", "area_percent_of_strongest": 6, "kinetic_energy_and_motion": "Bi 65%, O 23%"}, {"frequency_cm-1": 66, "symmetry": "A", "area_percent_of_strongest": 7, "kinetic_energy_and_motion": "Bi 82%"}, {"frequency_cm-1": 68, "symmetry": "B", "area_percent_of_strongest": 4, "kinetic_energy_and_motion": "Bi 56%, O 28%, Mo 16%"}, {"frequency_cm-1": 69, "symmetry": "A", "area_percent_of_strongest": 5, "kinetic_energy_and_motion": "Bi 48%, O 28%, Mo 24%"}, {"frequency_cm-1": 71, "symmetry": "A", "area_percent_of_strongest": 16, "kinetic_energy_and_motion": "Bi 86%"}, {"frequency_cm-1": 73, "symmetry": "B", "area_percent_of_strongest": 3, "kinetic_energy_and_motion": "Bi 56%, O 25%, Mo 19%"}, {"frequency_cm-1": 75, "symmetry": "A", "area_percent_of_strongest": 4, "kinetic_energy_and_motion": "Bi 63%, O 31%"}, {"frequency_cm-1": 76, "symmetry": "B", "area_percent_of_strongest": 3, "kinetic_energy_and_motion": "Bi 62%, O 29%"}, {"frequency_cm-1": 80, "symmetry": "A", "area_percent_of_strongest": 2, "kinetic_energy_and_motion": "Bi 80%"}, {"frequency_cm-1": 81, "symmetry": "B", "area_percent_of_strongest": 1, "kinetic_energy_and_motion": "Bi 65%, O 20%"}, {"frequency_cm-1": 88, "symmetry": "B", "area_percent_of_strongest": 1, "kinetic_energy_and_motion": "Bi 66%, O 19%"}, {"frequency_cm-1": 88, "symmetry": "A", "area_percent_of_strongest": 3, "kinetic_energy_and_motion": "Bi 45%, O 33%, Mo 22%"}, {"frequency_cm-1": 90, "symmetry": "A", "area_percent_of_strongest": 5, "kinetic_energy_and_motion": "Bi 53%, O 25%, Mo 22%"}, {"frequency_cm-1": 94, "symmetry": "B", "area_percent_of_strongest": 1, "kinetic_energy_and_motion": "Bi 54%, O 35%"}, {"frequency_cm-1": 98, "symmetry": "B", "area_percent_of_strongest": 2, "kinetic_energy_and_motion": "Bi 40%, O 38%, Mo 22%"}, {"frequency_cm-1": 103, "symmetry": "B", "area_percent_of_strongest": 4, "kinetic_energy_and_motion": "Bi 46%, O 29%, Mo 25%"}, {"frequency_cm-1": 103, "symmetry": "A", "area_percent_of_strongest": 4, "kinetic_energy_and_motion": "Bi 65%, O 30%"}, {"frequency_cm-1": 107, "symmetry": "A", "area_percent_of_strongest": 9, "kinetic_energy_and_motion": "Bi 57%, O 23%, Mo 20%"}, {"frequency_cm-1": 112, "symmetry": "B", "area_percent_of_strongest": 2, "kinetic_energy_and_motion": "Bi 76%, O 16%"}, {"frequency_cm-1": 118, "symmetry": "A", "area_percent_of_strongest": 1, "kinetic_energy_and_motion": "Bi 67%, O 24%"}, {"frequency_cm-1": 121, "symmetry": "A", "area_percent_of_strongest": 24, "kinetic_energy_and_motion": "O 54%, Bi 44%"}, {"frequency_cm-1": 121, "symmetry": "B", "area_percent_of_strongest": 2, "kinetic_energy_and_motion": "O 77%; turns MoO₄ groups"}, {"frequency_cm-1": 124, "symmetry": "A", "area_percent_of_strongest": 3, "kinetic_energy_and_motion": "Bi 49%, Mo 27%, O 25%"}, {"frequency_cm-1": 126, "symmetry": "B", "area_percent_of_strongest": 3, "kinetic_energy_and_motion": "O 70%, Mo 18%"}, {"frequency_cm-1": 131, "symmetry": "A", "area_percent_of_strongest": 4, "kinetic_energy_and_motion": "O 55%, Bi 43%"}, {"frequency_cm-1": 132, "symmetry": "B", "area_percent_of_strongest": 3, "kinetic_energy_and_motion": "Bi 68%, O 30%"}, {"frequency_cm-1": 138, "symmetry": "B", "area_percent_of_strongest": 1, "kinetic_energy_and_motion": "Bi 66%, O 24%"}, {"frequency_cm-1": 141, "symmetry": "A", "area_percent_of_strongest": 3, "kinetic_energy_and_motion": "Bi 65%, O 26%"}, {"frequency_cm-1": 142, "symmetry": "B", "area_percent_of_strongest": 2, "kinetic_energy_and_motion": "Bi 67%, O 28%"}, {"frequency_cm-1": 144, "symmetry": "A", "area_percent_of_strongest": 2, "kinetic_energy_and_motion": "Bi 49%, O 43%"}, {"frequency_cm-1": 149, "symmetry": "B", "area_percent_of_strongest": 4, "kinetic_energy_and_motion": "Bi 63%, O 33%"}, {"frequency_cm-1": 154, "symmetry": "A", "area_percent_of_strongest": 6, "kinetic_energy_and_motion": "Bi 91%"}, {"frequency_cm-1": 158, "symmetry": "A", "area_percent_of_strongest": 2, "kinetic_energy_and_motion": "O 67%, Bi 27%"}, {"frequency_cm-1": 163, "symmetry": "B", "area_percent_of_strongest": "<1", "kinetic_energy_and_motion": "O 72%, Bi 26%"}, {"frequency_cm-1": 173, "symmetry": "B", "area_percent_of_strongest": 3, "kinetic_energy_and_motion": "O 77%"}, {"frequency_cm-1": 174, "symmetry": "A", "area_percent_of_strongest": 2, "kinetic_energy_and_motion": "O 69%, Bi 30%"}, {"frequency_cm-1": 182, "symmetry": "A", "area_percent_of_strongest": 12, "kinetic_energy_and_motion": "O 83%; turns MoO₄ groups"}, {"frequency_cm-1": 187, "symmetry": "B", "area_percent_of_strongest": "<1", "kinetic_energy_and_motion": "O 87%; turns MoO₄ groups"}, {"frequency_cm-1": 200, "symmetry": "A", "area_percent_of_strongest": 3, "kinetic_energy_and_motion": "O 66%, Bi 33%"}, {"frequency_cm-1": 205, "symmetry": "B", "area_percent_of_strongest": "<1", "kinetic_energy_and_motion": "O 83%, Bi 17%"}, {"frequency_cm-1": 226, "symmetry": "A", "area_percent_of_strongest": 12, "kinetic_energy_and_motion": "O 85%"}, {"frequency_cm-1": 226, "symmetry": "B", "area_percent_of_strongest": 3, "kinetic_energy_and_motion": "O 78%, Bi 21%; stretches Bi–O"}, {"frequency_cm-1": 235, "symmetry": "B", "area_percent_of_strongest": "<1", "kinetic_energy_and_motion": "O 82%; stretches Bi–O"}, {"frequency_cm-1": 249, "symmetry": "B", "area_percent_of_strongest": 2, "kinetic_energy_and_motion": "O 91%"}, {"frequency_cm-1": 254, "symmetry": "A", "area_percent_of_strongest": 12, "kinetic_energy_and_motion": "O 89%; stretches Bi–O"}, {"frequency_cm-1": 261, "symmetry": "A", "area_percent_of_strongest": 19, "kinetic_energy_and_motion": "O 88%"}, {"frequency_cm-1": 267, "symmetry": "B", "area_percent_of_strongest": 2, "kinetic_energy_and_motion": "O 93%; stretches Bi–O"}, {"frequency_cm-1": 273, "symmetry": "B", "area_percent_of_strongest": 1, "kinetic_energy_and_motion": "O 84%; bends MoO₄ groups"}, {"frequency_cm-1": 273, "symmetry": "A", "area_percent_of_strongest": 7, "kinetic_energy_and_motion": "O 90%; stretches Bi–O"}, {"frequency_cm-1": 277, "symmetry": "B", "area_percent_of_strongest": 4, "kinetic_energy_and_motion": "O 95%"}, {"frequency_cm-1": 281, "symmetry": "A", "area_percent_of_strongest": 6, "kinetic_energy_and_motion": "O 91%"}, {"frequency_cm-1": 293, "symmetry": "A", "area_percent_of_strongest": 6, "kinetic_energy_and_motion": "O 95%; bends MoO₄ groups"}, {"frequency_cm-1": 293, "symmetry": "B", "area_percent_of_strongest": 5, "kinetic_energy_and_motion": "O 92%; bends MoO₄ groups"}, {"frequency_cm-1": 301, "symmetry": "B", "area_percent_of_strongest": 5, "kinetic_energy_and_motion": "O 92%; bends MoO₄ groups"}, {"frequency_cm-1": 304, "symmetry": "A", "area_percent_of_strongest": 9, "kinetic_energy_and_motion": "O 93%; bends MoO₄ groups"}, {"frequency_cm-1": 312, "symmetry": "A", "area_percent_of_strongest": 4, "kinetic_energy_and_motion": "O 85%; bends MoO₄ groups"}, {"frequency_cm-1": 323, "symmetry": "B", "area_percent_of_strongest": 1, "kinetic_energy_and_motion": "O 93%; stretches Bi–O"}, {"frequency_cm-1": 326, "symmetry": "A", "area_percent_of_strongest": 4, "kinetic_energy_and_motion": "O 93%; bends MoO₄ groups"}, {"frequency_cm-1": 335, "symmetry": "B", "area_percent_of_strongest": 2, "kinetic_energy_and_motion": "O 93%; bends MoO₄ groups"}, {"frequency_cm-1": 336, "symmetry": "A", "area_percent_of_strongest": 4, "kinetic_energy_and_motion": "O 86%; bends MoO₄ groups"}, {"frequency_cm-1": 340, "symmetry": "B", "area_percent_of_strongest": 2, "kinetic_energy_and_motion": "O 84%, Mo 15%; bends MoO₄ groups"}, {"frequency_cm-1": 349, "symmetry": "B", "area_percent_of_strongest": 2, "kinetic_energy_and_motion": "O 95%; bends MoO₄ groups"}, {"frequency_cm-1": 350, "symmetry": "A", "area_percent_of_strongest": 6, "kinetic_energy_and_motion": "O 98%; bends MoO₄ groups"}, {"frequency_cm-1": 357, "symmetry": "A", "area_percent_of_strongest": 4, "kinetic_energy_and_motion": "O 95%; bends MoO₄ groups"}, {"frequency_cm-1": 357, "symmetry": "B", "area_percent_of_strongest": 2, "kinetic_energy_and_motion": "O 95%; stretches Bi–O"}, {"frequency_cm-1": 363, "symmetry": "B", "area_percent_of_strongest": 2, "kinetic_energy_and_motion": "O 88%; bends MoO₄ groups"}, {"frequency_cm-1": 371, "symmetry": "A", "area_percent_of_strongest": 7, "kinetic_energy_and_motion": "O 97%; stretches Bi–O"}, {"frequency_cm-1": 377, "symmetry": "A", "area_percent_of_strongest": 2, "kinetic_energy_and_motion": "O 98%; stretches Bi–O"}, {"frequency_cm-1": 382, "symmetry": "B", "area_percent_of_strongest": 1, "kinetic_energy_and_motion": "O 97%; stretches Bi–O"}, {"frequency_cm-1": 386, "symmetry": "A", "area_percent_of_strongest": 1, "kinetic_energy_and_motion": "O 96%; stretches Bi–O"}, {"frequency_cm-1": 399, "symmetry": "A", "area_percent_of_strongest": 2, "kinetic_energy_and_motion": "O 98%; stretches Bi–O"}, {"frequency_cm-1": 403, "symmetry": "B", "area_percent_of_strongest": "<1", "kinetic_energy_and_motion": "O 98%; stretches Bi–O"}, {"frequency_cm-1": 430, "symmetry": "A", "area_percent_of_strongest": 1, "kinetic_energy_and_motion": "O 98%; stretches Bi–O"}, {"frequency_cm-1": 440, "symmetry": "A", "area_percent_of_strongest": 6, "kinetic_energy_and_motion": "O 98%; stretches Bi–O"}, {"frequency_cm-1": 441, "symmetry": "B", "area_percent_of_strongest": "<1", "kinetic_energy_and_motion": "O 98%; stretches Bi–O"}, {"frequency_cm-1": 447, "symmetry": "B", "area_percent_of_strongest": "<1", "kinetic_energy_and_motion": "O 96%; stretches Bi–O"}, {"frequency_cm-1": 450, "symmetry": "B", "area_percent_of_strongest": "<1", "kinetic_energy_and_motion": "O 98%; stretches Bi–O"}, {"frequency_cm-1": 477, "symmetry": "A", "area_percent_of_strongest": "<1", "kinetic_energy_and_motion": "O 98%; stretches Bi–O"}, {"frequency_cm-1": 505, "symmetry": "B", "area_percent_of_strongest": "<1", "kinetic_energy_and_motion": "O 96%; stretches Bi–O"}, {"frequency_cm-1": 509, "symmetry": "A", "area_percent_of_strongest": 2, "kinetic_energy_and_motion": "O 96%; stretches Bi–O"}, {"frequency_cm-1": 520, "symmetry": "A", "area_percent_of_strongest": "<1", "kinetic_energy_and_motion": "O 96%; stretches Bi–O"}, {"frequency_cm-1": 524, "symmetry": "B", "area_percent_of_strongest": "<1", "kinetic_energy_and_motion": "O 98%; stretches Bi–O"}, {"frequency_cm-1": 549, "symmetry": "A", "area_percent_of_strongest": 1, "kinetic_energy_and_motion": "O 98%; stretches Bi–O"}, {"frequency_cm-1": 562, "symmetry": "B", "area_percent_of_strongest": "<1", "kinetic_energy_and_motion": "O 97%; stretches Bi–O"}, {"frequency_cm-1": 574, "symmetry": "B", "area_percent_of_strongest": "<1", "kinetic_energy_and_motion": "O 98%; stretches Bi–O"}, {"frequency_cm-1": 617, "symmetry": "B", "area_percent_of_strongest": 1, "kinetic_energy_and_motion": "O 97%; stretches Bi–O"}, {"frequency_cm-1": 624, "symmetry": "A", "area_percent_of_strongest": 6, "kinetic_energy_and_motion": "O 97%; stretches Bi–O"}, {"frequency_cm-1": 743, "symmetry": "B", "area_percent_of_strongest": 7, "kinetic_energy_and_motion": "O 82%, Mo 18%; stretches Mo–O antisymmetrically"}, {"frequency_cm-1": 744, "symmetry": "A", "area_percent_of_strongest": 3, "kinetic_energy_and_motion": "O 81%, Mo 19%; stretches Mo–O antisymmetrically"}, {"frequency_cm-1": 761, "symmetry": "B", "area_percent_of_strongest": 4, "kinetic_energy_and_motion": "O 79%, Mo 20%; stretches Mo–O antisymmetrically"}, {"frequency_cm-1": 771, "symmetry": "A", "area_percent_of_strongest": 4, "kinetic_energy_and_motion": "O 77%, Mo 23%; stretches Mo–O antisymmetrically"}, {"frequency_cm-1": 779, "symmetry": "B", "area_percent_of_strongest": 2, "kinetic_energy_and_motion": "O 77%, Mo 23%; stretches Mo–O antisymmetrically"}, {"frequency_cm-1": 800, "symmetry": "A", "area_percent_of_strongest": 7, "kinetic_energy_and_motion": "O 80%, Mo 20%; stretches Mo–O antisymmetrically"}, {"frequency_cm-1": 813, "symmetry": "B", "area_percent_of_strongest": 3, "kinetic_energy_and_motion": "O 82%, Mo 18%; stretches Mo–O antisymmetrically"}, {"frequency_cm-1": 816, "symmetry": "A", "area_percent_of_strongest": 4, "kinetic_energy_and_motion": "O 80%, Mo 20%; stretches Mo–O antisymmetrically"}, {"frequency_cm-1": 832, "symmetry": "B", "area_percent_of_strongest": 1, "kinetic_energy_and_motion": "O 78%, Mo 22%; stretches Mo–O antisymmetrically"}, {"frequency_cm-1": 877, "symmetry": "A", "area_percent_of_strongest": 100, "kinetic_energy_and_motion": "O 98%; stretches Mo–O symmetrically"}, {"frequency_cm-1": 885, "symmetry": "B", "area_percent_of_strongest": "<1", "kinetic_energy_and_motion": "O 96%; stretches Mo–O"}, {"frequency_cm-1": 906, "symmetry": "A", "area_percent_of_strongest": 15, "kinetic_energy_and_motion": "O 100%; stretches Mo–O symmetrically"}], "optical_modes_by_where_symmetry_allows_them": {"Raman and infrared": "53A + 55B"}, "mean_electronic_permittivity": 5.14}, "structure": {"cell": {"a": 23.734, "b": 5.658, "c": 8.729, "beta": 95.89}, "sites": [["Bi", "4c", 0.0367, 0.0003, 0.324], ["Bi", "4c", 0.0759, 0.5, 0.5907], ["Bi", "4c", 0.1483, 0.4789, 0.2475], ["Bi", "4c", 0.1929, 0.9182, 0.5458], ["Bi", "4c", 0.2397, 0.4764, 0.8126], ["Mo", "2a", 0, 0.5169, 0], ["Mo", "4c", 0.1265, 0.9575, 0.9251], ["O", "2b", 0, 0.2047, 0.5], ["O", "2b", 0, 0.7186, 0.5], ["O", "4c", 0.0102, 0.3472, 0.8353], ["O", "4c", 0.06, 0.6987, 0.0512], ["O", "4c", 0.0757, 0.892, 0.7666], ["O", "4c", 0.1029, 0.2669, 0.405], ["O", "4c", 0.1086, 0.1364, 0.0813], ["O", "4c", 0.1084, 0.7557, 0.4247], ["O", "4c", 0.171, 0.7153, 0.9892], ["O", "4c", 0.1757, 0.1386, 0.8372], ["O", "4c", 0.1757, 0.5725, 0.6438], ["O", "4c", 0.222, 0.7493, 0.3478], ["O", "4c", 0.2231, 0.2642, 0.313]], "relaxed_in": "r²SCAN", "starting_structure": "a calculated one from the Materials Project"}, "ground_state": {"method": "r²SCAN", "program": "dft", "energy_above_hull_meV_per_atom": 0, "magnetic_order": "none"}, "notes_on_the_results": {"notes": ["Its lines under 50 cm⁻¹ aren't counted among the strongest, in the shares or in the efficiencies. They lie close to the laser's own line, and their areas go nearly as the inverse square of an unsure frequency. As calculated, and in percent of the strongest line above 50 cm⁻¹, those areas are 7 at 41, 10 at 44 and 2 at 47 cm⁻¹.", "In the vibration at 877 cm⁻¹, with the largest move of an atom taken as 0.1 Å, the first-order changes of length include −0.02 to +0.11 Å for Mo–O (1.77 to 1.78 Å long) and −0.09 to +0.01 Å for Bi–O (2.08 to 2.46 Å long, and changing most at 2.46).", "The remaining notes are on the crystal's structure and ground state.", "The ground state's band edges weren't searched for again with spin–orbit coupling, so its gap with that may be too wide.", "Without spin–orbit coupling, a wide gap in r²SCAN of an oxide of Bi is typically within about 10% of the measured edge of absorption."]}, "run_times": {"this_property": ["r²SCAN DFPT Γ-point phonons, permittivity and Born charges with their ground state (37 atoms, 25 k-points, further k-points of its own for the field's response): 4.8 min on 16 vCPUs (AMD EPYC).", "r²SCAN DFPT Γ-point phonons with their ground state (37 atoms, 80 k-points): 26 min on 16 vCPUs (AMD EPYC).", "r²SCAN DFPT Raman tensors and χ⁽²⁾ with their ground state (37 atoms, 6 k-points, 36-point k-mesh for the density and further k-points of its own for the field's response): 9.3 min on 16 vCPUs (AMD EPYC).", "Together these used 11 vCPU-hours."]}}